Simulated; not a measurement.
{"material": "amorphous Zr₇₂Lu₁₅Si₁₃ oxide", "family": "amorphous high-κ oxides", "design": {"base": "Zr", "second": "Si", "second_percent": 13, "third": "Lu", "third_percent": 15, "fourth": null, "fourth_percent": 0, "nitrogen": 0}, "nominal_atomic_percent": {"Lu": 5.13, "O": 65.81, "Si": 4.44, "Zr": 24.62}, "method": "One cell of this glass, which learned potentials quenched from the melt and DFT then relaxed. One cell's values scatter about the glass's. Springs kept the hot anions from pairing. So fast a quench leaves more disorder than a real glass has, and the composition may really crystallise or unmix. VASP then calculated the cells in r²SCAN+rVV10 at one k-point, without spin. A cell counts as relaxed if no force is over 0.15 eV/Å. A learned potential proposes how the ions follow a strain or a field, and directions in which it slides are pinned. That can leave one cell's modulus a fifth too high. The moduli are Voigt's averages, an upper bound. Neighbours are counted within 1.32 times the cation's usual distance to its three nearest anions, and their means are over the cations. The mean bond length averages each kind of bond's median. The formation energy is from the elements' crystals and molecules, whose runs had their own cutoff and k-meshes, with no correction. The electrons' responses are plain r²SCAN's. The spectrum is of independent electrons on a finer mesh, with the empty bands raised by HSE06's shift. Tauc's line is fitted where α is 30,000 to 200,000 per cm, and no gap is given where it ends well below the cells' lowest transitions. The index is at 633 nm, from ε∞ in a finite field, with that spectrum's dispersion.", "check_against_measurements": {"summary": "Against measurements on dense films and bulk glasses of oxides and oxynitrides, this method's mean error, and its root-mean-square error in a change, were: density 1% low and 5% (45 cases); Young's modulus 18% low and 21% (29 cases); index 1% high and 3% (34 cases); dielectric constant κ 3% low and 37% (76 cases); Tauc gap 13% low and 23% (31 cases, and 1 with no value). Over amorphous materials of all sorts, they were 1% high and 2% for 50 bond lengths, and 1% high and 13% for 53 coordination numbers. No formation energy or thermal conductivity was compared.", "properties": {"density": {"bar": "met", "least_change_taken_as_resolved": "12%"}, "Young's modulus": {"bar": "missed, with an error in a change of 21% (23% among films), against a bar of 11% and 64% for predicting no change", "least_change_taken_as_resolved": "26%"}, "refractive index": {"bar": "missed, with an error in a change of 4.1% among films, against a bar of 3.5% and 19% for predicting no change", "least_change_taken_as_resolved": "7%"}, "dielectric constant κ": {"bar": "missed, with an error in a change of 37% (45% among films), against a bar of 15% and 90% for predicting no change", "least_change_taken_as_resolved": "57%"}, "Tauc gap": {"bar": "missed, with an error in a change of 23%, against a bar of 9% and 39% for predicting no change", "least_change_taken_as_resolved": "26%"}, "mean bond length": {"bar": "missed, with an error in a change of 2.7% among films, against a bar of 2% and 22% for predicting no change", "least_change_taken_as_resolved": "4%"}, "mean coordination number": {"bar": "missed, with an error in a change of 13% (15% among films), against a bar of 10% and 69% for predicting no change", "least_change_taken_as_resolved": "17%"}}}, "known_limit": "In the comparison with measurements, five of nine films with much La or Zr had a calculated κ of 1.6 to 1.8 times the measured one, though two of LaLuO₃ had a third too little. So a rise in κ that comes from adding either may not be real.", "atoms_in_the_cell": {"Lu": 6, "O": 67, "Si": 4, "Zr": 25}, "density_g_per_cm3": 5.7, "youngs_modulus_gpa": 114.949, "mean_coordination": 6.143, "mean_bond_length_angstrom": 2.103, "formation_energy_ev_per_atom": -3.59, "static_dielectric_constant": 18.826, "refractive_index": 2.067, "tauc_gap_ev": 5.247, "bulk_modulus_gpa": 88.059, "shear_modulus_gpa": 44.816, "electronic_dielectric_constant": 4.14, "hse06_gap_between_levels_at_gamma_ev": 5.206, "failures": [], "structure_from_the_learned_potential": {"cubic_cell_side_angstrom": 11.085, "positions_angstrom": {"Lu": [[8.649, 9.878, 3.171], [9.654, 5.655, 4.815], [3.17, 8.037, 10.251], [9.058, 0.12, 8.517], [8.499, 8.602, 6.648], [6.311, 11.036, 6.395]], "O": [[1.178, 8.564, 6.478], [10.272, 3.194, 4.979], [6.845, 6.803, 0.371], [1.615, 7.45, 2.976], [9.738, 2.522, 8.222], [0.308, 3.465, 10.148], [7.146, 1.799, 1.597], [5.465, 6.72, 2.924], [2.541, 1.928, 9.559], [4.703, 0.469, 10.21], [5.829, 4.273, 7.178], [5.105, 3.49, 3.445], [8.267, 4.853, 3.34], [10.004, 10.044, 6.972], [0.671, 8.414, 9.651], [3.489, 0.699, 2.374], [7.544, 4.931, 9.313], [2.327, 9.852, 10.966], [10.894, 0.576, 9.666], [9.867, 2.44, 2.485], [1.305, 3.329, 1.398], [10.153, 6.609, 2.926], [8.893, 4.668, 6.944], [9.682, 10.993, 1.165], [10.164, 0.571, 4.394], [2.594, 6.698, 7.532], [7.642, 7.387, 8.256], [7.218, 3.045, 5.066], [3.821, 7.637, 1.187], [3.949, 8.946, 8.245], [7.529, 9.578, 4.989], [3.862, 7.312, 4.778], [10.651, 5.923, 8.817], [9.976, 7.224, 6.213], [1.887, 6.068, 10.631], [10.636, 9.102, 3.723], [3.503, 4.878, 1.406], [2.487, 10.192, 5.092], [5.226, 9.424, 3.09], [8.913, 2.858, 10.91], [3.536, 4.188, 6.256], [3.689, 2.569, 0.659], [10.967, 8.307, 1.15], [4.959, 9.501, 5.689], [0.637, 5.446, 5.553], [7.382, 9.86, 1.248], [6.909, 4.497, 1.26], [7.506, 6.765, 5.439], [7.12, 9.879, 8.009], [1.074, 0.708, 0.83], [0.863, 0.907, 6.749], [4.946, 6.512, 9.512], [9.201, 9.606, 10.17], [4.108, 4.162, 9.495], [9.566, 5.652, 0.186], [5.332, 6.966, 6.996], [1.155, 2.245, 3.791], [3.32, 2.161, 4.761], [5.599, 0.964, 4.662], [6.303, 2.819, 10.269], [7.694, 7.902, 2.774], [5.043, 1.579, 7.284], [7.784, 0.624, 10.413], [2.537, 4.639, 3.776], [8.034, 1.055, 6.886], [1.253, 3.657, 7.417], [5.309, 8.922, 10.58]], "Si": [[7.473, 2.092, 0.052], [0.097, 7.878, 2.767], [8.436, 10.468, 0.225], [10.646, 2.028, 3.833]], "Zr": [[4.106, 10.879, 4.054], [0.427, 10.378, 5.641], [7.184, 5.779, 7.205], [5.055, 2.879, 5.568], [0.259, 10.067, 10.926], [0.067, 6.815, 10.636], [5.865, 8.408, 8.75], [3.371, 6.425, 2.845], [3.245, 8.478, 6.353], [2.42, 4.037, 10.928], [10.832, 2.191, 0.708], [1.726, 3.629, 5.416], [5.943, 7.918, 4.51], [4.133, 5.438, 7.751], [3.105, 2.985, 2.691], [6.006, 5.061, 10.599], [9.49, 4.298, 9.362], [3.149, 0.57, 0.378], [8.801, 2.74, 6.302], [6.998, 3.308, 2.945], [8.262, 6.14, 1.778], [0.555, 6.671, 7.116], [4.635, 2.083, 9.184], [5.797, 8.293, 1.381], [0.815, 2.03, 8.415]]}}, "structure_relaxed_by_dft": {"cubic_cell_side_angstrom": 10.956, "positions_angstrom": {"Lu": [[8.375, 9.789, 3.156], [9.605, 5.605, 4.865], [3.135, 7.805, 10.015], [8.968, 0.193, 8.407], [8.413, 8.472, 6.598], [6.235, 10.917, 6.36]], "O": [[1.182, 8.751, 6.574], [10.335, 3.417, 4.837], [6.716, 6.668, 0.389], [1.561, 7.447, 3.017], [9.83, 2.52, 7.968], [0.344, 3.398, 9.973], [7.08, 1.675, 1.573], [5.357, 6.546, 2.961], [2.564, 1.694, 9.492], [4.793, 0.447, 10.024], [5.592, 4.055, 7.282], [5.036, 3.42, 3.359], [8.224, 4.759, 3.341], [9.849, 10.091, 6.8], [0.593, 8.19, 9.396], [3.479, 0.63, 2.312], [7.424, 4.829, 9.197], [2.32, 9.663, 10.657], [10.853, 0.605, 9.498], [9.704, 2.457, 2.393], [1.257, 3.193, 1.388], [9.994, 6.667, 2.961], [8.744, 4.551, 6.868], [9.572, 10.926, 1.075], [9.668, 0.961, 4.6], [2.571, 6.769, 7.653], [7.568, 7.219, 8.167], [7.144, 3.114, 5.05], [3.712, 7.476, 1.179], [3.998, 8.91, 8.141], [7.39, 9.442, 5.0], [3.697, 7.276, 4.71], [10.468, 5.832, 8.755], [10.025, 7.316, 6.052], [1.835, 5.958, 10.546], [10.501, 9.237, 3.649], [3.462, 4.764, 1.413], [2.438, 10.125, 4.984], [5.177, 9.293, 3.081], [8.81, 2.738, 10.674], [3.647, 4.434, 5.752], [3.653, 2.463, 0.652], [10.852, 8.268, 1.125], [4.874, 9.438, 5.626], [0.724, 5.362, 5.926], [7.301, 9.667, 1.192], [6.857, 4.365, 1.251], [7.511, 6.628, 5.419], [7.118, 9.757, 7.942], [1.112, 0.585, 0.822], [0.902, 1.204, 6.497], [4.913, 6.369, 9.247], [9.142, 9.462, 10.006], [4.014, 4.074, 9.467], [9.428, 5.534, 0.242], [5.264, 6.856, 6.72], [1.107, 1.954, 3.733], [3.293, 2.093, 4.712], [5.692, 0.977, 4.532], [6.2, 2.774, 10.149], [7.528, 7.794, 2.808], [4.799, 1.464, 7.081], [7.631, 0.551, 10.24], [2.24, 4.509, 3.644], [7.713, 1.312, 7.088], [2.068, 3.629, 7.555], [5.216, 8.777, 10.49]], "Si": [[7.361, 2.013, 0.026], [0.069, 7.923, 2.767], [8.337, 10.308, 0.179], [10.476, 2.145, 3.766]], "Zr": [[4.1, 10.791, 4.013], [0.446, 10.415, 5.513], [6.954, 5.622, 7.156], [5.032, 2.875, 5.478], [0.294, 9.927, 10.716], [0.01, 6.686, 10.588], [5.843, 8.3, 8.688], [3.26, 6.314, 2.853], [3.208, 8.448, 6.296], [2.373, 3.956, 10.828], [10.704, 2.055, 0.648], [1.729, 3.586, 5.367], [5.838, 7.721, 4.571], [3.794, 5.157, 7.621], [3.05, 2.844, 2.635], [5.873, 4.946, 10.485], [9.339, 4.204, 9.165], [3.212, 0.449, 0.299], [8.788, 2.609, 6.119], [6.95, 3.201, 2.914], [8.142, 6.039, 1.816], [0.535, 6.874, 7.275], [4.59, 2.045, 8.984], [5.672, 8.142, 1.422], [0.952, 2.067, 8.306]]}}, "run_times": ["melt and quench on the learned potential PET-MAD-S 1.6 (with VASP's single points, to correct its pressure), 6 runs (97 to 102 atoms): 4,514 to 10,082 s each on 4 vCPUs (AMD EPYC, Intel Xeon).", "r²SCAN+rVV10 relaxation in VASP, 6 runs (97 to 102 atoms): 947 to 2,059 s each on 16 vCPUs (AMD EPYC, Intel Xeon).", "r²SCAN response to a field in VASP, 4 runs (97 to 102 atoms): 1,706 to 4,691 s each on 16 vCPUs (AMD EPYC, Intel Xeon).", "r²SCAN+rVV10 force constants in VASP, 4 runs (97 to 102 atoms): 717 to 924 s each on 16 vCPUs (AMD EPYC).", "r²SCAN+rVV10 elastic constants in VASP, 6 runs (97 to 102 atoms): 918 to 2,754 s each on 16 vCPUs (AMD EPYC, Intel Xeon).", "HSE06 levels in VASP, 4 runs (97 to 102 atoms): 320 to 583 s each on 16 vCPUs (AMD EPYC).", "r²SCAN optical spectrum in VASP, 4 runs (97 to 102 atoms): 659 to 1,266 s each on 16 vCPUs (AMD EPYC, Intel Xeon)."]}